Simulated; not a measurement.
{"formula": "La4Cu6MnS10", "space_group": "P-1", "property": "relaxed structure and ground state", "method": {"name": "optB86b-vdW", "program": "VASP 6.6.1", "in_general": "The crystal is relaxed with density functional theory in VASP, a plane-wave PAW code, using optB86b-vdW, a nonlocal van der Waals functional, with spin. DFT starts from a learned potential's guess (PET-MAD or PET-OMat) where that lies near the starting structure, and from the starting structure too where the guess goes far. A few collinear magnetic orders are tried wherever a moment survives, and the relaxation keeps the starting symmetry unless such an order lowers it. All this is at 0 K, for perfectly ordered crystals, without zero-point energy, spin–orbit coupling or a Hubbard U. VASP gives the energies, forces and stresses, and our own optimiser moves the atoms and the cell, with the stress corrected for the finite cutoff.", "caveats": ["This functional's exchange is a GGA's, which makes a magnetic insulator's gap far too narrow, or closes it. In our test rev-vdW-DF2 gave NiCl₂ 1.0 eV, where HSE06 gave 4.2."]}, "notes": ["This functional's exchange is a GGA's, which makes a magnetic insulator's gap far too narrow, or closes it. In our test rev-vdW-DF2 gave NiCl₂ 1.0 eV, where HSE06 gave 4.2."], "caution": "Some of these results are doubtful; see the notes after them.", "values": {"volume_Å3_per_atom": 19.03, "density_g_per_cm3": 5.45, "formation_energy_eV_per_atom": -1.278, "band_gap_eV": 0.97, "least_direct_gap_eV": 1.29, "magnetic_order": "ferromagnetic", "net_spin_moment_μB_per_formula_unit": 5.0, "largest_atomic_spin_moment_μB": 4.14}, "structure": {"cell": {"a": 6.517, "b": 7.296, "c": 8.794, "alpha": 83.35, "beta": 74.29, "gamma": 89.84}, "sites": [["La", "2i", 0.2246, 0.4269, 0.6748], ["La", "2i", 0.4411, 0.0889, 0.2538], ["Cu", "2i", 0.0535, 0.8341, 0.5474], ["Cu", "2i", 0.1737, 0.4074, 0.0741], ["Cu", "2i", 0.2725, 0.7125, 0.1531], ["Mn", "1a", 0, 0, 0], ["S", "2i", 0.0209, 0.9182, 0.2827], ["S", "2i", 0.1871, 0.4119, 0.3336], ["S", "2i", 0.1796, 0.6932, 0.9155], ["S", "2i", 0.3703, 0.2016, 0.928], ["S", "2i", 0.4118, 0.7709, 0.498]], "relaxed_in": "optB86b-vdW", "starting_structure": "a measured one from the Crystallography Open Database", "before_relaxation": {"space_group": "P-1", "cell": {"a": 6.608, "b": 7.325, "c": 8.784, "alpha": 83.46, "beta": 74.4, "gamma": 90}, "sites": [["La", "2i", 0.2226, 0.4264, 0.6741], ["La", "2i", 0.4391, 0.0902, 0.2543], ["Cu", "2i", 0.0617, 0.8378, 0.5549], ["Cu", "2i", 0.1653, 0.4006, 0.0739], ["Cu", "2i", 0.2822, 0.6996, 0.1607], ["Mn", "1a", 0, 0, 0], ["S", "2i", 0.028, 0.9134, 0.2838], ["S", "2i", 0.182, 0.4085, 0.3344], ["S", "2i", 0.1878, 0.6903, 0.9166], ["S", "2i", 0.3669, 0.199, 0.9267], ["S", "2i", 0.4161, 0.7692, 0.4976]]}}, "measured": ["Measured at an unlisted temperature: a = 6.608 Å, b = 7.325 Å, c = 8.784 Å, α = 83.46°, β = 74.40° and γ = 90.00° (Ijjaali et al., Journal of Solid State Chemistry 172, 127, 2003; COD 1531571). The relaxed volume is 1.7% smaller. In the measured cell, the relaxed fractional coordinates put every atom within 0.14 Å of its measured place."], "notes_on_the_results": {"notes": ["Relaxed La₄Cu₆MnS₁₀: space group P-1, 21 atoms in the primitive cell, 19.03 Å³ per atom, 5.45 g/cm³", "Neighbours: La1 has 7 S at 2.88 to 3.09 Å and 4 Cu at 3.25 to 3.42 Å [1 more S at 3.85 Å]. La2 has 7 S at 2.87 to 3.04 Å and 4 Cu at 3.26 to 3.45 Å. Cu1 has 4 S at 2.31 to 2.44 Å, 1 Cu at 2.62 Å and 3 La (1 at 3.31, 1 at 3.35 and 1 at 3.45 Å) [CuS₄ tetrahedron, angles 102 to 117°]. Cu2 has 4 S at 2.26 to 2.39 Å, 1 Cu at 2.54 Å, 3 La (1 at 3.25, 1 at 3.40 and 1 at 3.42 Å) and 1 Mn at 3.38 Å [1 more Cu at 3.13 Å]. Cu3 has 4 S at 2.31 to 2.52 Å, 1 Cu at 2.54 Å, 1 Mn at 3.16 Å and 2 La at 3.26 and 3.29 Å [CuS₄ tetrahedron, angles 103 to 119°]. Mn has 6 S (2 at 2.53, 2 at 2.61 and 2 at 2.71 Å) [MnS₆ octahedron, angles 85 to 95°]. S1 has 3 Cu (1 at 2.37, 1 at 2.40 and 1 at 2.44 Å), 1 Mn at 2.53 Å and 2 La at 2.92 and 2.95 Å. S2 has 3 Cu (1 at 2.31, 1 at 2.34 and 1 at 2.52 Å) and 3 La (1 at 2.92, 1 at 2.94 and 1 at 3.09 Å). S3 has 3 Cu (1 at 2.35, 1 at 2.37 and 1 at 2.39 Å), 1 Mn at 2.61 Å and 2 La at 2.89 and 2.99 Å. S4 has 2 Cu at 2.26 and 2.31 Å (112° apart), 1 Mn at 2.71 Å and 3 La (1 at 2.87, 1 at 2.98 and 1 at 3.04 Å). S5 has 1 Cu at 2.31 Å and 4 La at 2.88 to 2.94 Å. The shortest La–Mn distance is 3.82 Å.", "Formation energy: −1.278 eV per atom, from double hcp La (space group P6_3/mmc), fcc Cu (space group Fm-3m), antiferromagnetic γ-Mn (space group I4/mmm, not its usual form) and orthorhombic S₈ (space group Fddd).", "Magnetism: undecided, since the lowest states are too close to rank with confidence. One has opposed spins and no net moment, and the results here are for another, which is ferromagnetic, with a net moment of 5.00 μB per formula unit (μ₀M = 0.146 T). The moments within atomic spheres, whose radii are about 0.4 of each atom's shortest bond and so grow with it, are Mn 4.14, S1 0.03, S3 0.03 μB.", "No state is clearly lower than this one, of those found from eight collinear starts. On the structure relaxed from parallel spins, rougher runs with fewer k-points give the states these energies in meV per Mn, by the share of Mn–Mn pairs that are opposed: all at 6.52 Å, all at 7.30 Å and all at 8.79 Å, −16.5; all at 6.52 Å, none at 7.30 Å and all at 8.79 Å, −15.2; none at 6.52 Å, all at 7.30 Å and all at 8.79 Å, −13.7; none at 6.52 Å, none at 7.30 Å and all at 8.79 Å, −13.1; parallel, 0. With the full k-points, and relaxed only where that promised a gain, the best other state lies 9.1 meV per Mn lower. That is within these runs' error, and here parallel spins are shown. The gap depends on the order: in optB86b-vdW and on the same k-points, the other state, with opposed spins and no net moment, has a gap that is 0.32 eV wider. The list leaves out further states, from −6.2 up.", "The rougher runs and the final ones disagree by far more than their k-points explain, so they probably reached different fillings of the orbitals. So the differences from parallel spins in the list aren't couplings of the spins and aren't counted as such, and the order is in doubt.", "Band gap (optB86b-vdW): 0.97 eV, from the top of the valence bands at the zone-boundary point k = (0, 0, 0.5) in the majority spin to the bottom of the conduction bands at the zone-boundary point k = (0.5, 0, 0.5) in the other. The least direct gap within one spin is 1.29 eV, at Γ. Here k is in the reciprocal axes of the conventional cell."], "on_the_method": {"caveats": ["The rougher runs and the final ones disagree by far more than their k-points explain, so they probably reached different fillings of the orbitals. So the differences from parallel spins in the list aren't couplings of the spins and aren't counted as such, and the order is in doubt."]}}, "run_times": {"this_calculation": ["The learned potential PET-OMat, first guess at the structure, which DFT may not use (21 atoms): 13 s on 4 vCPUs (AMD EPYC).", "VASP, optB86b-vdW single point, 17 runs (spin-polarised): from 2.8 min (21 atoms, 12 k-points, light settings) to 95 min (42 atoms, 36 k-points) on 32 vCPUs, summing to 4.0 h.", "The learned potential PET-OMat, finite-difference Hessian to precondition DFT's relaxation (21 atoms): 14 s on 4 vCPUs (Intel Xeon).", "VASP, optB86b-vdW relaxation (21 atoms, 18 k-points, spin-polarised, 5 steps): 18 min on 32 vCPUs (Intel Xeon).", "VASP, optB86b-vdW single point with band energies (21 atoms, 48 k-points, bands at 259 k-points, spin-polarised): 66 min on 32 vCPUs (Intel Xeon).", "Together these used 171 vCPU-hours."]}}